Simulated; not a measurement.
{"title": "GaCH₃(g) → GaCH₃*, on H-covered GaN(0001)", "sort": "adsorption of a growth species", "process": "epitaxy on GaN from the vapour, or its doping, pretreatment or contamination", "equation": "GaCH₃(g) → GaCH₃*", "surface": "H-covered GaN(0001): the face that ends in Ga. Three top atoms in four bear H. In the equation, * marks a group on the surface.", "molecules": ["monomethylgallium"], "series": [{"series": "adsorption of a growth species, as the reaction changes (crystal: GaN; face: (0001); cover: H; with one top atom in four uncovered)", "what_changes": "the reaction", "here": "GaCH₃(g) → GaCH₃*"}, {"series": "adsorption of a growth species, as the crystal changes (reaction: GaCH₃(g) → GaCH₃*; face: (0001); cover: H; with one top atom in four uncovered)", "what_changes": "the crystal", "here": "GaN"}, {"series": "adsorption of a growth species, as the face changes (reaction: GaCH₃(g) → GaCH₃*; crystal: GaN; cover: H)", "what_changes": "the face", "here": "(0001), with one top atom in four uncovered"}], "method": {"slab": "The slab has 8 atomic layers, and was built at the bulk's r²SCAN+rVV10 lattice constants. Its lowest two layers are held, as is the underside's ending of H on three dangling bonds in four and BF₃ on the fourth. The top's reconstruction and cover were chosen, and weren't tested against others. For this record DFT relaxed all but the 45 held atoms of the slab's 126 (Ga₄₈B₃N₄₈H₁₈F₉), in a periodic cell of 11.01 by 11.01 Å at 120° (1.05 nm²) that is 27.5 Å high.", "dft": "Plane-wave PAW DFT in our DFT code, with a cutoff of 570 eV (around which the plane waves fade out), a 2×2 mesh of k-points shifted from Γ by 0.5 and 0.5 of a step, Gaussian smearing of 0.02 eV and a dipole correction. Each gas is one molecule in a box, at the same cutoff. Structures were converged on r²SCAN+rVV10's own forces, to 0.03 eV/Å unless a doubt says otherwise, by our optimiser, in which a learned potential only chooses the next point. Each energy is then a single point with a search for lower electronic states, magnetic ones included. The values in HSE06-D3(BJ), rev-vdW-DF2, RPBE and ωB97M-V are such single points on r²SCAN+rVV10's structures, and not those methods' own minima or saddles. RPBE has no dispersion term, so can put a state that dispersion binds, as it does a large adsorbed molecule, far too high.", "search": "Where a state's sites or forms were searched, that was done with the potential PET-MAD (PET-MAD-S 1.6, learned from r²SCAN without spin), with D3(BJ) added. DFT relaxed the lowest few, and its lowest is given, passing over any that were seen to have split or swapped atoms. A lower form may exist."}, "known_errors": ["This sort of step hasn't been checked against measurements. Where 17 of our saddles' energies from the gas were set against experiments, mostly for small molecules on silicon and metals, r²SCAN+rVV10 was off by 0.38 eV on average (70% of their mean size), and too low in 16. On the same structures the error was 0.30 eV (55%) in rev-vdW-DF2, 0.28 eV (51%) in RPBE.", "On our structures, mostly of non-metals, VASP's single points repeated 133 of r²SCAN+rVV10's barriers to 0.008 eV on average (1% of their mean size), and 159 reaction energies to 0.012 eV (1%). A finer k-mesh moved such values by under 0.01 eV on average (under 1%), and by 0.17 eV at most.", "Energies are electronic ones, extrapolated to no smearing, with no zero-point, thermal or entropy terms and no spin–orbit coupling. They hold for this slab and coverage, and the slab's size wasn't varied for this case."], "values": [{"quantity": "adsorption energy", "definition": "The energy with the molecule in the lowest place that was found, less that of the surface and the molecule apart, so it's negative where it binds. No path from the gas was calculated.", "eV": {"r²SCAN+rVV10": -2.5, "HSE06-D3(BJ)": -2.52, "rev-vdW-DF2": -2.09, "RPBE": -1.57, "ωB97M-V": -2.2}, "agreement": "The slab's 4 methods with dispersion agree on the sign, and span 0.43 eV, or 17% of r²SCAN+rVV10's value. RPBE, without dispersion, has the same sign as r²SCAN+rVV10."}], "states": {"about": "All of these are r²SCAN+rVV10's, unless a key names another method. An atom's number is its place in the cell, and a bonded neighbour is any atom within about 1.3 times the sum of the covalent radii, which at a saddle can be a mere contact. A slab's gap and edges are those of the whole thin slab at its k-points, surface states and underside included, so they aren't the material's own. Those points omit Γ, so they can overstate even the slab's gap, and serve only to compare states. Where a molecule has no bound empty level, its LUMO is a state of its box. The dipole is the whole cell's, and is positive where its positive end is on top.", "each": [{"state": "the surface", "formula": "Ga₄₈B₃N₄₈H₁₈F₉", "forms_relaxed_by_dft": 1, "gap_eV": {"r²SCAN+rVV10": 3.24, "HSE06-D3(BJ)": 4.14}, "band_edges_from_the_vacuum_eV": {"r²SCAN+rVV10": {"highest_filled": -7.14, "lowest_empty": -3.9}, "HSE06-D3(BJ)": {"highest_filled": -7.66, "lowest_empty": -3.53}}, "dipole_e_Å": 0.64}, {"state": "GaCH₃ in the gas", "formula": "GaCH₃", "bonded_neighbours_Å": {"Ga1": "C2 2.02", "C2": "H5 1.10, H3 1.10, H4 1.10, Ga1 2.02"}, "bader_charges_e": {"Ga1": 0.51, "C2": -0.47}, "homo_lumo_gap_eV": {"r²SCAN+rVV10": 3.1, "HSE06-D3(BJ)": 3.63}}, {"state": "GaCH₃ on the surface", "formula": "Ga₄₉B₃CH₂₁N₄₈F₉", "forms_relaxed_by_dft": 5, "bonded_neighbours_Å": {"Ga127": "H121 1.94, H125 1.94, C128 1.95, Ga10 2.45", "C128": "H129 1.09, H131 1.09, H130 1.09, Ga127 1.95"}, "bader_charges_e": {"Ga127": 0.78, "C128": -0.4}, "gap_eV": {"r²SCAN+rVV10": 2.98, "HSE06-D3(BJ)": 3.71}, "band_edges_from_the_vacuum_eV": {"r²SCAN+rVV10": {"highest_filled": -6.23, "lowest_empty": -3.25}, "HSE06-D3(BJ)": {"highest_filled": -6.6, "lowest_empty": -2.89}}, "dipole_e_Å": 1.03, "positions_Å": "Ga10 3.68 6.33 16.45; H121 6.05 4.84 17.98; H125 3.79 3.53 17.98; Ga127 4.27 5.31 18.60; C128 4.48 4.96 20.51; H129 4.99 4.02 20.67; H130 5.05 5.77 20.96; H131 3.49 4.93 20.97"}]}, "run_times": ["relaxations with the learned potential PET-MAD and D3(BJ) (131 atoms): 123 s on 8 vCPUs (AMD EPYC).", "r²SCAN+rVV10 relaxation in our DFT code, with the learned potential PET-MAD choosing the steps, 6 runs (126 to 131 atoms): 106 to 664 s each on 16 vCPUs (AMD EPYC).", "r²SCAN+rVV10 single point in our DFT code, with a search for lower electronic states, 6 runs (126 to 131 atoms): 186 to 297 s each on 16 vCPUs (AMD EPYC).", "rev-vdW-DF2 single point in our DFT code, with a search for lower electronic states, 2 runs (126 to 131 atoms): 119 to 164 s each on 16 vCPUs (AMD EPYC).", "RPBE single point in our DFT code, with a search for lower electronic states, 2 runs (126 to 131 atoms): 125 to 152 s each on 16 vCPUs (AMD EPYC, Intel Xeon).", "HSE06-D3(BJ) single point in our DFT code, with a search for lower electronic states, 2 runs (126 to 131 atoms): 26 to 30 s each on one H200.", "ωB97M-V single point in our DFT code, with a search for lower electronic states, 2 runs (126 to 131 atoms): 62 to 65 s each on one H200.", "r²SCAN+rVV10 relaxation of a molecule in our DFT code, with the learned potential PET-MAD choosing the steps (5 atoms): 35 s on 8 vCPUs (AMD EPYC).", "r²SCAN+rVV10 single point of a molecule in our DFT code, with a search for lower electronic states (5 atoms): 47 s on 8 vCPUs (AMD EPYC).", "rev-vdW-DF2 single point of a molecule in our DFT code, with a search for lower electronic states (5 atoms): 20 s on 8 vCPUs (AMD EPYC).", "RPBE single point of a molecule in our DFT code, with a search for lower electronic states (5 atoms): 14 s on 8 vCPUs (AMD EPYC).", "HSE06-D3(BJ) single point of a molecule in our DFT code, with a search for lower electronic states (5 atoms): 26 s on 8 vCPUs (AMD EPYC).", "ωB97M-V single point of a molecule in our DFT code, with a search for lower electronic states (5 atoms): 63 s on 8 vCPUs (AMD EPYC)."]}